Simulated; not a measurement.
{"formula": "Ce2NiGa10", "space_group": "I4/mmm", "property": "Bader charges", "method": {"name": "r²SCAN, with Bader's analysis of the density", "program": "our DFT code", "known_error": "In our tests on over 100 crystals, our DFT code's and VASP's mean charges of an element differed by 0.01 e in the median, and by about 0.3 e at most, in perchlorates, where our DFT code's match a calculation with all the electrons."}, "notes": ["Sites are numbered by element in the order of the structure's list, and are given only where an element's atoms differ by 0.05 e or more.", "A Bader charge is not an oxidation state: in a salt it's usually smaller, and in an alloy it also counts how the atoms share the space.", "Our own script averages the atoms' charges, and gives any maximum of the density on a bond between two like atoms of a non-metal or metalloid to those atoms.", "Electrons between the atoms, as in an electride, count as an atom's unless the density has a maximum there.", "The remaining notes are on the crystal's structure and ground state.", "r²SCAN leaves the 4f electron of trivalent Ce at the Fermi level, which can make an insulator a metal. A partly filled 4f shell has several states in r²SCAN, and a calculation can end in one that is up to 0.1 eV per atom above the lowest.", "r²SCAN can give a metal moments that are too large, or that the real one lacks, and can choose the wrong order."], "caution": "The crystal's structure or ground state is in some doubt; see the notes after the results.", "values": {"mean_charges_e": {"Ce": 1.42, "Ni": -0.56, "Ga": -0.23}, "charges_of_unlike_sites_e": {"Ga1": -0.2, "Ga2": -0.42, "Ga3": -0.52, "Ga4": 0.0}, "mean_basin_volumes_Å3": {"Ce": 22.2, "Ni": 14.7, "Ga": 18.3}}, "structure": {"cell": {"a": 4.317, "c": 25.992}, "sites": [["Ce", "4e", 0, 0, 0.1423], ["Ni", "2a", 0, 0, 0], ["Ga", "4d", 0, 0.5, 0.25], ["Ga", "4e", 0, 0, 0.3035], ["Ga", "4e", 0, 0, 0.3963], ["Ga", "8g", 0, 0.5, 0.0487]], "relaxed_in": "r²SCAN", "starting_structure": "a calculated one from the Materials Project"}, "ground_state": {"method": "r²SCAN", "program": "our DFT code", "energy_above_hull_meV_per_atom": 0, "magnetic_order": "antiferromagnetic", "kind_of_order_is_decided_in_this_method": false}, "notes_on_the_results": {"notes": ["The remaining notes are on the crystal's structure and ground state.", "The magnetic order is undecided, since the lowest states are too close to rank with confidence.", "A distortion to a lower symmetry strains the crystal by up to 0.5% and shifts atoms by up to 0.02 Å, which is averaged out in the structure that is given."]}, "run_times": {"this_property": ["Our DFT code, r²SCAN single point with Bader charges (26 atoms, 225 k-points, spin-polarised): 8.0 min on 16 vCPUs (AMD EPYC)."]}}